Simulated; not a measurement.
{"fragment": "Rh(C2H4)2Cp", "formula": "RhC9H13", "abbreviations": {"Cp": "cyclopentadienyl, C5H5"}, "face": "Rh(211)", "about": "Part of a network of reactions for the thermal atomic layer deposition of Rh on itself. The slab was cut from the crystal at rev-vdW-DF2's lattice (a = 3.811 Å), and is 8.4 Å thick, with its lowest 50% of atoms held. It has (111) terraces three atoms wide, between (100) steps. In rev-vdW-DF2's tests of this slab with Cl, CO and an adatom, a finer k-mesh than the energies' moved an energy of adsorption by up to 0.02 eV (1.3%), a wider cell (where the site was the same) by 0.006 eV (0.4%), and more held layers by 0.03 eV (1.7%), where the percentages are of those energies' mean size. The clean slab has no moment in rev-vdW-DF2, but r²SCAN+rVV10 has a magnetic state that is 2 meV an atom lower, which isn't used.", "method": "Plane-wave PAW DFT. rev-vdW-DF2 made the structures and vibrations, from starts that learned potentials proposed, and r²SCAN+rVV10, optB88-vdW and RPBE are single points on those structures. optB88-vdW is close kin to rev-vdW-DF2, so their agreement shows little, and RPBE has no dispersion, so it binds large fragments too weakly. A star marks what is adsorbed. Each fragment is alone in its cell on a clean face, where a film that grows is crowded and rough. Energies are electronic, with no zero-point energy unless they say so. The slab is Rh120, with its lowest 60 atoms held, in a cell of 1.78 nm² by 25 Å, with a dipole correction. Its k-mesh is 2×2 shifted for structures and 2×2 shifted for energies, which are extrapolated from a Gaussian smearing of 0.2 eV. Each energy had a search for lower electronic states. rev-vdW-DF2's also tested for a magnet, and the other methods have spin only where it found one. Free molecules and solids were relaxed in rev-vdW-DF2 too, in cells and meshes of their own, and each method has one cutoff for them and the slab. Atoms count as bonded within 1.22 times the sum of their covalent radii plus 0.1 Å, and hollows of different stacking aren't told apart. Wavenumbers are with the slab held still, so by the reduced mass the stretch of a bond to one of its atoms is too low, by up to about half where that atom is much the lighter.", "search": "The learned potential PET-MAD relaxed 112 starts, which were made by bringing the free molecule down onto the face, and as that could put its centre on the slab, 24 more that were docked. It then tried 96 changes to the lowest. Another learned potential relaxed 144 more starts. DFT relaxed 4 of the proposed structures.", "known_errors": ["Against 9 binding energies of H, O and small molecules on Ru, Rh and Ir, derived from measurements, the mean absolute error was 0.33 eV (29% of the mean size) in rev-vdW-DF2, 0.49 (43%) in r²SCAN+rVV10, 0.33 (29%) in optB88-vdW and 0.29 (25%) in RPBE. In rev-vdW-DF2, all of them were too strong. RPBE's error is mostly that of NH₃ and two alkanes, which it binds too weakly or not at all. In rev-vdW-DF2, 7 differences between them of over 0.2 eV (0.61 on average) were 25% off, and 100% had the right sign. So rev-vdW-DF2 missed our pass mark (0.2 eV and 25%, with differences under 50% off and 85% right in sign). Trends between faces are barely tested. No measured case had a halogen, a precursor or a large ligand, or was on Mo or a compound.", "In all 26 whole reactions that were checked against tabulated enthalpies (of metal halides, carbonyls and RuO₄), all four methods put the way from the gaseous precursor to the film too far uphill, by a mean 1.6 to 1.9 eV a molecule (47% to 57% of the mean size). Their spread doesn't show this error, and how it's shared among the steps is unknown.", "A random 75 early fragments were searched again, about three times as hard and from another seed. In rev-vdW-DF2 that found a state over 0.1 eV lower (3% of a mean formation energy) in 6 of them, by at most 0.8 eV. The larger ones among them had had about 50 to 65 starts on PET-MAD, where later ones have 112."], "first_starts_that_became_something_else_on_PET-MAD": {"Rh(cyclo[CCHCHCHCH])(C2H4)2* + H*": 2}, "adsorption_energy_eV": {"reaction": "Rh(C2H4)2Cp(g) → Rh(C2H4)2(Cp)*", "rev-vdW-DF2": -2.97, "r²SCAN+rVV10": -3.5, "optB88-vdW": -2.9, "RPBE": -0.26, "range": "3.24 eV, 135% of their mean size (0.60 eV without RPBE)", "signs": "agree"}, "formation_energy_eV": {"reaction": "Rh(solid) + 9 CH4(g) → Rh(C2H4)2(Cp)* + 11.5 H2(g)", "rev-vdW-DF2": 7.42, "r²SCAN+rVV10": 8.02, "optB88-vdW": 7.46, "RPBE": 11.09, "range": "3.67 eV, 43% of their mean size (0.60 eV without RPBE)", "signs": "agree"}, "desorption": {"about": "Whole, by detailed balance with an ideal gas, assuming that every collision sticks with no barrier, on 15 sites a nm². It may react sooner. The adsorbate's atoms vibrate harmonically on a rigid slab, with imaginary modes and those under 50 cm⁻¹ raised to that, which understates the entropy of what is loosely bound.", "°C": [200, 300, 400], "rev-vdW-DF2_zero_point_change_on_adsorbing_eV": -0.1, "free_energy_of_adsorption_at_10_Pa_eV": {"rev-vdW-DF2": [-1.57, -1.26, -0.96], "r²SCAN+rVV10": [-2.09, -1.78, -1.48], "optB88-vdW": [-1.5, -1.19, -0.89]}, "log10_rate_constant_per_s": {"rev-vdW-DF2": [-12.9, -7.4, -3.5], "r²SCAN+rVV10": [-18.5, -12.0, -7.4], "optB88-vdW": [-12.2, -6.8, -3.0], "range": [6.3, 5.2, 4.4]}, "unbound_at_this_structure_or_too_weakly_bound_for_a_rate_in": ["RPBE"]}, "in_rev-vdW-DF2": {"bonded": "Rh to 5 Rh; C to 1 Rh (×5)", "bonds_to_the_slab_Å": {"Rh1–Rh(s)": [2.71, 2.75, 2.85, 2.88, 3.0], "C5–Rh(s)": [2.11], "C14–Rh(s)": [2.25], "C16–Rh(s)": [2.18], "C20–Rh(s)": [2.17], "C22–Rh(s)": [2.19]}, "own_bonds_Å": {"Rh1–C2": 2.14, "C2–C5": 1.49, "Rh1–C8": 2.16, "Rh1–C11": 2.19, "C8–C11": 1.4, "C14–C16": 1.43, "Rh1–C18": 2.2, "C16–C18": 1.48, "C18–C20": 1.47, "C14–C22": 1.48, "C20–C22": 1.44}, "bader_charge_e": -0.12, "bader_charges_e": {"Rh1": 0.32, "C2": -0.08, "C5": -0.11, "C8": -0.06, "C11": -0.12, "C14": -0.1, "C16": -0.09, "C18": -0.06, "C20": -0.09, "C22": -0.1}, "work_function_eV": {"clean": 5.14, "with_it": 4.45}, "d_band_centre_of_the_bonded_atoms_when_clean_eV": -1.78, "largest_move_of_a_slab_atom_Å": 0.15, "wavenumbers_cm-1": "57 78 102 112 124 141 143 175 182 210 227 268 298 327 349 357 388 404 461 548 564 598 651 661 751 755 763 778 816 832 866 879 905 923 942 946 962 966 978 993 1028 1036 1050 1060 1194 1208 1229 1257 1265 1288 1341 1347 1353 1357 1383 1453 2689 2839 2891 2933 2957 2983 3018 3046 3072 3081 3090 3097 3111", "structure_Å": "Rh1 0.00 0.00 1.08; C2 1.42 -1.26 2.06; H3 0.87 -1.49 2.99; H4 2.29 -0.62 2.31; C5 1.84 -2.52 1.38; H6 2.73 -2.95 1.87; H7 1.03 -3.27 1.36; C8 0.32 1.35 2.74; H9 -0.58 1.93 2.93; H10 0.73 0.81 3.60; C11 1.18 1.74 1.70; H12 2.25 1.53 1.79; H13 0.91 2.70 1.20; C14 -3.71 -0.36 1.81; H15 -4.74 -0.02 1.88; C16 -2.58 0.37 2.30; H17 -2.67 1.35 2.78; C18 -1.49 -0.58 2.60; H19 -0.96 -0.48 3.55; C20 -1.99 -1.91 2.26; H21 -1.56 -2.82 2.67; C22 -3.35 -1.79 1.80; H23 -4.09 -2.59 1.86; Rh(s) -0.35 1.13 -1.36; Rh(s) 0.20 -1.51 -1.36; Rh(s) 2.08 0.23 -0.71; Rh(s) -2.61 0.67 0.14; Rh(s) -2.00 -2.00 0.09; Rh(s) 2.57 -2.40 -0.59"}, "doubts": ["Some of these results are doubtful; see the notes after them."], "notes_on_the_results": {"doubts": ["It has a ring that lies on the slab, and holds its Rh by only one carbon, so it's well on the way to splitting.", "In DFT 3 of its 4 starts didn't stay whole, and the lowest of those became Rh(C2H4)* + (Cp)* + C2H4*, so this minimum may be a high and short-lived one, whose energy is no guide to how strongly the face binds it."]}, "run_times": ["a search for a fragment's poses with the learned potential PET-MAD (143 atoms): 2,230 s on 16 vCPUs (AMD EPYC).", "relaxations with a learned potential, and not DFT (143 atoms): 40 s on one shared H100.", "rev-vdW-DF2 relaxation of a slab, 5 runs (120 to 143 atoms): 124 to 1,733 s each on 16 vCPUs (AMD EPYC).", "rev-vdW-DF2 single point on a slab, with a search for lower electronic states, 3 runs (120 to 143 atoms): 351 to 678 s each on 16 vCPUs (AMD EPYC, Intel Xeon).", "r²SCAN+rVV10 single point on a slab, with a search for lower electronic states, 2 runs (120 to 143 atoms): 295 to 374 s each on 16 vCPUs (AMD EPYC, Intel Xeon).", "optB88-vdW single point on a slab, with a search for lower electronic states, 2 runs (120 to 143 atoms): 85 to 144 s each on 16 vCPUs (AMD EPYC, Intel Xeon).", "RPBE single point on a slab, with a search for lower electronic states, 2 runs (120 to 143 atoms): 97 to 174 s each on 16 vCPUs (AMD EPYC, Intel Xeon).", "rev-vdW-DF2 force constants of an adsorbate by finite differences in the DFT code, 4 runs (143 atoms): 1,970 to 5,567 s each on 16 vCPUs (AMD EPYC, Intel Xeon)."]}